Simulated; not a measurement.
{"property": "core-level binding energies and their shifts (XPS)", "surface": "hydroxylated wurtzite ZnO(0001), with 5.6 bridging OH per nm²", "species": "What this step leaves on the surface.", "step": "First ligand exchange, on hydroxylated wurtzite ZnO(0001), with 5.6 bridging OH per nm²: GaMe₃ binds at O–H and loses Me as CH₄", "equation": "O–H* + GaMe₃ → O–GaMe₂* + CH₄", "notation": "A star marks what is bound to the surface. Me is methyl.", "molecules": ["GaMe₃, trimethylgallium (TMGa)", "CH₄, methane"], "structure_from": "r²SCAN+rVV10 in our DFT code relaxed it, after a search with a learned potential. In that functional the step's energy is -2.05 eV, where a negative one is downhill. That doesn't show that the step occurs, and the product may have lower forms.", "series": ["Core levels after a step on several surfaces: GaMe₃ binds at X–H and loses Me as CH₄, changing the surface", "Core levels after a step on hydroxylated wurtzite ZnO(0001), with 5.6 bridging OH per nm²: MMe₃ binds at O–H and loses Me as CH₄, changing the central atom M"], "slab": "The slab was cut from the bulk crystal, with 4 bilayers, of which the lowest 2 are held. It has one OH for every two top Zn, at places that were sought with the learned potential PET-MAD and ranked in r²SCAN+rVV10. Its back has H on half of the O, which fills its bands. Here its cell has 54 O, 48 Zn, 17 H, Ga and 2 C in all, on 1.08 nm², which makes 0.92 of the added species per nm². The slab is undoped, so the field of the crystal's spontaneous polarisation isn't screened by carriers.", "definition": "A binding energy is the energy that takes one electron out of that atom's core shell, with the other electrons relaxed and the nuclei held, as in the main line of an X-ray photoelectron spectrum (XPS). It counts from the clean face's vacuum level, with the substrate's own lines held where they are on the clean face, as spectra are aligned in practice. A measured spectrum counts from the sample's Fermi level, and so lies several eV lower, so it's the distances between the lines here, the substrate's included, that compare with one. A shift is this line less the other, so that a positive one is a higher binding energy. Its initial-state part is the change in the depth of the shell's Kohn–Sham level without a hole, and its final-state part is the rest, which is negative where the hole is better screened. Satellites, multiplets and vibrations are left out.", "method": "Plane-wave PAW DFT in VASP 6.6.1, in r²SCAN, HSE06 and PBEsol, all on that one structure, with a cutoff of 450 eV, real-space projectors, Gaussian smearing of 0.05 eV, the Γ point, and the Coulomb kernel cut off across the vacuum. The PAW files are O, Zn, H, Ga_d and C. Each energy is the difference of two self-consistent total energies, with and without the hole (ΔSCF). The hole is spherical and has no spin, and the rest of the core is frozen. The runs have no spin. The electron leaves the slab. Our own classical correction turns the thin slab, with a hole in every cell, into a thick solid with one hole. It treats the hole as a charge in a layered dielectric (after Komsa and Pasquarello, Phys. Rev. Lett. 110, 095505, 2013), whose permittivity is the slab's own answer to a field in r²SCAN. With a hole the bands' fillings are held, with few or no empty bands, so VASP's warnings of too few bands and of their order are expected. The energy is minimised until a step gains under 3 meV, or for at most 16 steps (twice, if those still gain over 30), in PBEsol from the ground state's orbitals, and then in each other functional from the last one's. That aims at the state which grows out of the ground state, though where the hole pulls an empty level down, electrons can drift into it. Charges are Bader's, from critic2, and count the hole's own. They're only a rough guide to a shift, since a hole makes its atom's basin swell, and the border between two atoms of one element moves easily. So a species' gain of Bader electrons overstates what the hole draws from the slab, most of all where its atom is bonded to the surface. A bond here is a distance within about 0.4 Å of the sum of two covalent radii.", "scale": "The calculation gives only differences, so each functional is made to match one measured line of each element, which no shift depends on: Ga 2p3/2 at 1116.4 eV from the Fermi level in gallium (as given by the X-Ray Data Booklet), with HSE06 made to match r²SCAN on GaMe3 gas instead; C 1s at 290.84 eV in CH4 gas (as given by Wang and Chong, 2025); O 1s at 539.9 eV in H2O gas (as given by Ozaki et al., 2016); Zn 2p3/2 at 1021.8 eV from the Fermi level in zinc (as given by the X-Ray Data Booklet), with HSE06 made to match r²SCAN on ZnMe2 gas instead. ", "known_errors": "Our lab check was on OH, water and small molecules on oxides, half of them on TiO₂. r²SCAN missed 14 measured shifts between two lines of one element in one sample by 0.30 eV on average, or 11% of their mean size (HSE06 by 0.31 eV and PBEsol by 0.29 eV), and by 1.1 at most, and had the right sign in 14 of the 14 of 0.2 eV or more. It missed 4 distances between lines of unlike elements by 0.34 eV on average, or 0.16% (HSE06 by 0.26 eV and PBEsol by 0.53 eV), and by 0.5 at most. That met our own marks. It had no case like this one, with such a species on this sort of substrate, so these values' errors may be larger. The scale of Ga and Zn is set in a metallic crystal, and carries over to other materials less well. On such scales r²SCAN's binding energies of gases were off from measurements by -0.1 to +0.1 eV for Sn, -1.2 to -0.3 eV for Ti, -1.1 to -0.3 eV for Cr, +0.3 to +0.4 eV for Fe and +0.2 to +0.9 eV for Co (at most 0.3%), and no other element was tested. A distance between such a line and another element's has that error too, and shifts between like compounds should be surer. On the molecules by which we chose the PAW files, r²SCAN's shifts differed on average from those of all-electron PySCF, whose whole core relaxes, by 0.04 eV for Ga (2%; 4 molecules; 0.29 eV in the final-state part alone), 0.05 eV for C (1%; 10 molecules; 0.03 eV in the final-state part alone), 0.03 eV for O (2%; 8 molecules; 0.05 eV in the final-state part alone) and 0.14 eV for Zn (6%; 3 molecules; 0.29 eV in the final-state part alone). In tests on a few insulators and semiconductors, a line moved by 0.03 eV on average and 0.16 at most with the holes twice as far apart, at the same coverage (21 holes, in PBEsol); by 0.03 eV on average and 0.10 at most with a thicker slab (9 holes, in PBEsol); by 0.01 eV on average and 0.08 at most with a finer k-mesh (15 holes, in PBEsol); by 0.03 eV on average and 0.13 at most with a cutoff of 600 eV and exact projectors (9 holes, in r²SCAN). Between our thin slabs of one compound, the distance of the substrate's own lines from each other varies by up to about 0.4 eV (0.7 in SrTiO₃). No shift of a surface species from a free molecule was checked against measurements, and such a one also has the error of the face's vacuum level. The lines are for this coverage, and include the field of the species in the other cells. In three PBEsol tests outside metals, a quarter of the coverage moved a line by 0.14 to 0.37 eV, or 14 to 27% of the species' change to the vacuum level. A line also depends on its structure: bonds 0.02 Å shorter moved one molecule's Hf 4f by 0.22 eV.", "substrate": {"about": "Its own lines are of a hole on one atom near the clean slab's middle, which is only 5 Å under its outermost atoms, moved by their initial-state shifts to the mean of that element's atoms there.", "doubt": "This polar slab has a field of its own, which tilted the inner levels by about 0.14 eV a bilayer in a PBEsol test of one ending. That lowers the top's lines against the substrate's own by roughly 0.2 eV, which isn't taken out, and can be most of a shift.", "binding_energy_eV": {"Zn 2p3/2": {"r²SCAN": 1024.07, "HSE06": 1024.06, "PBEsol": 1024.09}, "O 1s": {"r²SCAN": 533.28, "HSE06": 533.11, "PBEsol": 533.52}}, "standard_deviation_of_those_atoms'_levels_in_r²SCAN_eV": {"Zn": 0.13, "O": 0.07}, "electronic_permittivity_in_the_slab's_middle_in_r²SCAN": 4.6, "change_of_the_vacuum_level_from_the_clean_face's_in_r²SCAN_eV": 1.14}, "lines": [{"line": "Ga 2p3/2", "atom": "Ga1", "which_is": "Ga in C2H6Ga, bonded to 2 C, and to 2 O of the surface", "atoms_like_it_with_itself": 1, "bond_lengths_ang": {"C": [1.97, 1.99], "surface O": [1.89, 1.98]}, "height_over_the_clean_face's_outermost_heavy_atom_ang": 1.4, "binding_energy_eV": {"r²SCAN": 1119.7, "HSE06": 1119.72, "PBEsol": 1119.61}, "shifts": [{"from": "free GaMe3's Ga bonded to 3 C", "eV": {"r²SCAN": -3.45, "HSE06": -3.44, "PBEsol": -3.46}, "initial-state_part_in_r²SCAN_eV": -2.32, "final-state_part_in_r²SCAN_eV": -1.13}], "in_r²SCAN": {"bader_charge_without_and_with_the_hole_e": [1.51, 1.83], "species'_gain_of_bader_electrons_with_the_hole": 0.28, "correction_for_the_hole's_images_already_included_eV": 3.27}}, {"line": "C 1s", "atom": "C2", "which_is": "C in C2H6Ga, bonded to 3 H and Ga", "atoms_like_it_with_itself": 2, "bond_lengths_ang": {"H": [1.09, 1.09, 1.09], "Ga": [1.97]}, "height_over_the_clean_face's_outermost_heavy_atom_ang": 2.8, "binding_energy_eV": {"r²SCAN": 286.99, "HSE06": 287.03, "PBEsol": 287.06}, "shifts": [{"from": "free GaMe3's C bonded to 3 H and Ga", "eV": {"r²SCAN": -2.59, "HSE06": -2.57, "PBEsol": -2.61}, "initial-state_part_in_r²SCAN_eV": -1.55, "final-state_part_in_r²SCAN_eV": -1.04}], "in_r²SCAN": {"bader_charge_without_and_with_the_hole_e": [-0.38, -1.19], "species'_gain_of_bader_electrons_with_the_hole": 0.15, "range_of_the_like_atoms'_initial-state_shifts_from_this_one_eV": [0.0, 0.15], "correction_for_the_hole's_images_already_included_eV": 3.53}}, {"line": "O 1s", "atom": "O3", "which_is": "surface O bonded to H and Zn, and to Ga of the species", "atoms_like_it_with_itself": 1, "bond_lengths_ang": {"H": [0.97], "Zn": [1.99], "species Ga": [1.98]}, "hydrogen_bonds": ["donated to O, 2.19 Å from the H"], "height_over_the_clean_face's_outermost_heavy_atom_ang": 0.4, "binding_energy_eV": {"r²SCAN": 534.46, "HSE06": 534.39, "PBEsol": 534.49}, "shifts": [{"from": "the substrate's own line", "eV": {"r²SCAN": 1.18, "HSE06": 1.27, "PBEsol": 0.96}, "initial-state_part_in_r²SCAN_eV": 0.11, "final-state_part_in_r²SCAN_eV": 1.07}], "in_r²SCAN": {"bader_charge_without_and_with_the_hole_e": [-1.31, null], "correction_for_the_hole's_images_already_included_eV": 3.1}}, {"line": "Zn 2p3/2", "atom": "Zn4", "which_is": "surface Zn bonded to 4 O", "atoms_like_it_with_itself": 3, "bond_lengths_ang": {"O": [1.96, 2.01, 2.02, 2.06]}, "height_over_the_clean_face's_outermost_heavy_atom_ang": -1.2, "binding_energy_eV": {"r²SCAN": 1024.66, "HSE06": 1024.74, "PBEsol": 1024.58}, "shifts": [{"from": "the substrate's own line", "eV": {"r²SCAN": 0.59, "HSE06": 0.68, "PBEsol": 0.5}, "initial-state_part_in_r²SCAN_eV": 0.36, "final-state_part_in_r²SCAN_eV": 0.23}], "in_r²SCAN": {"bader_charge_without_and_with_the_hole_e": [1.29, 1.86], "range_of_the_like_atoms'_initial-state_shifts_from_this_one_eV": [-0.23, 0.11], "correction_for_the_hole's_images_already_included_eV": 2.86}}, {"line": "O 1s", "atom": "O5", "which_is": "surface O bonded to 3 Zn, and to Ga of the species", "atoms_like_it_with_itself": 1, "bond_lengths_ang": {"Zn": [2.03, 2.04, 2.23], "species Ga": [1.89]}, "height_over_the_clean_face's_outermost_heavy_atom_ang": 0.0, "binding_energy_eV": {"r²SCAN": 532.56, "HSE06": 532.44, "PBEsol": 532.81}, "shifts": [{"from": "the substrate's own line", "eV": {"r²SCAN": -0.72, "HSE06": -0.67, "PBEsol": -0.71}, "initial-state_part_in_r²SCAN_eV": -0.75, "final-state_part_in_r²SCAN_eV": 0.03}], "in_r²SCAN": {"bader_charge_without_and_with_the_hole_e": [-1.28, -0.81], "correction_for_the_hole's_images_already_included_eV": 3.03}}, {"line": "O 1s", "atom": "O6", "which_is": "surface O bonded to H and 2 Zn", "atoms_like_it_with_itself": 1, "bond_lengths_ang": {"H": [0.96], "Zn": [2.06, 2.07]}, "hydrogen_bonds": ["accepted from O, 2.19 Å from the H"], "height_over_the_clean_face's_outermost_heavy_atom_ang": 0.2, "binding_energy_eV": {"r²SCAN": 534.46, "HSE06": 534.4, "PBEsol": 534.53}, "shifts": [{"from": "the substrate's own line", "eV": {"r²SCAN": 1.18, "HSE06": 1.29, "PBEsol": 1.01}, "initial-state_part_in_r²SCAN_eV": 0.14, "final-state_part_in_r²SCAN_eV": 1.04}], "in_r²SCAN": {"bader_charge_without_and_with_the_hole_e": [-1.29, -0.8], "correction_for_the_hole's_images_already_included_eV": 3.0}}], "agreement_of_the_functionals": {"shifts_whose_sign_they_agree_on": 6, "shifts_whose_sign_they_disagree_on": 0, "their_mean_span": "0.15 eV, or 9% of the shifts' mean size"}, "clean_face's_top_atoms'_binding_energies_in_r²SCAN_eV": ["O bonded to H and 3 Zn, 0.0 Å deep: 534.63", "Zn bonded to 5 O, 1.1 Å deep: 1024.53", "Zn bonded to 4 O, 1.4 Å deep: 1024.38", "O bonded to 4 Zn, 1.7 Å deep: 533.29", "O bonded to 4 Zn, 2.1 Å deep: 533.06"], "structure": {"about": "In Å, with z along the outward normal. The atoms with lines are numbered, and the rest of the species and the slab's nearest atoms follow.", "cell_ang": [[11.174, 0.0, 0.0], [-5.587, 9.677, 0.0], [0.0, 0.0, 25.0]], "atoms": ["Ga1 0.00 0.00 0.00", "C2 1.39 -0.33 1.35", "O3 -0.22 -1.70 -0.98", "Zn4 1.62 -3.72 -2.65", "O5 0.67 1.01 -1.45", "O6 0.40 -4.59 -1.24", "C -1.86 0.61 0.33", "H -2.56 0.03 -0.29", "H -1.99 1.66 0.07", "H -2.16 0.48 1.37", "H 1.07 -1.03 2.12", "H 2.29 -0.74 0.87", "H 1.69 0.60 1.84", "H 0.71 -5.22 -0.58", "H -0.01 -2.55 -0.56", "O -0.13 -3.55 -3.51", "Zn -1.04 -1.98 -2.77", "O 2.71 -5.34 -3.13", "O 2.65 -2.03 -3.05", "Zn 1.65 -0.29 -2.66", "Zn -0.87 1.13 -2.78", "Zn -0.94 -5.14 -2.71", "Zn 1.59 2.77 -2.47", "H 0.73 -8.41 -0.50", "O -0.09 -0.49 -3.57", "Zn 1.59 -10.14 -2.56", "O 2.79 1.28 -3.20", "O -0.12 2.79 -3.50", "O 0.72 -8.40 -1.47", "O -0.08 -6.75 -3.44", "O 2.81 -8.60 -3.23", "Zn 1.73 -7.03 -2.73", "Zn 2.72 -5.28 -5.18", "Zn 2.69 -2.03 -5.13", "O 1.82 -3.65 -5.86", "H 0.50 -11.68 -0.45", "Zn -0.12 -3.62 -5.43"]}, "run_times": ["the ground state of a slab in VASP, in PBEsol and then r²SCAN and then HSE06, with its answer to a field (122 atoms): 2,622 s on 16 vCPUs (AMD EPYC).", "a core hole of a slab in VASP, in PBEsol and then r²SCAN and then HSE06, 6 runs (122 atoms): 1,060 to 1,858 s each on 16 vCPUs (AMD EPYC, Intel Xeon)."]}